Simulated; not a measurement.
{"formula": "Mn(H2PO4)2·2H2O", "space_group": "P2_1/c", "property": "altermagnetism and spin splitting", "method": {"name": "r²SCAN+U+rVV10 (U = 1.7 eV on Mn)", "program": "dft", "known_error": "Its classing of a given order agreed with a second analysis for all 137 antiferromagnets in our tests, and r²SCAN overstated the largest splitting by 40% in the one metal that we set against photoemission (Yang et al., arXiv:2405.12575)."}, "notes": ["These values belong to the calculated collinear order, which may well not be the real one, and another order would have others.", "A mean splitting is over a k-mesh with points where symmetry allows no splitting, which in our tests made it typically 5% too low, and can hide most of a small one.", "The remaining notes are on the crystal's structure and ground state.", "In our tests on oxides of divalent Mn or Ni, the gap in r²SCAN with a U was mostly too narrow, by up to 1.8 eV.", "r²SCAN+U+rVV10 can choose the wrong magnetic order, or give one to a crystal that really has none."], "caution": "Some of these results are doubtful; see the notes after them.", "values": {"is_altermagnet": true, "largest_spin_moment_within_a_sphere_μB": 4.29, "wave_type": "d", "mean_splitting_in_the_top_1_eV_of_filled_states_eV": 0.003, "mean_splitting_in_the_bottom_1_eV_of_empty_states_eV": 0.004, "largest_splitting_in_those_filled_states_eV": 0.01, "is_clearly_below_other_sorts_of_order": false, "best_other_order_less_best_altermagnet_meV_per_magnetic_atom": -0.1}, "structure": {"cell": {"a": 5.261, "b": 10.183, "c": 8.67, "beta": 124.43}, "sites": [["Mn", "2a", 0, 0, 0], ["H", "4e", 0.1205, 0.2235, 0.5096], ["H", "4e", 0.4485, 0.609, 0.0945], ["H", "4e", 0.3962, 0.0458, 0.7194], ["H", "4e", 0.3849, 0.5772, 0.3223], ["P", "4e", 0.0959, 0.7157, 0.8383], ["O", "4e", 0.0232, 0.169, 0.8571], ["O", "4e", 0.1394, 0.17, 0.614], ["O", "4e", 0.1371, 0.6368, 0.3637], ["O", "4e", 0.4076, 0.6424, 0.9741], ["O", "4e", 0.4917, 0.0363, 0.2198]], "relaxed_in": "r²SCAN+U+rVV10 (U = 1.7 eV on Mn)", "starting_structure": "a measured one from the Crystallography Open Database"}, "ground_state": {"method": "r²SCAN+U+rVV10", "program": "dft", "energy_above_hull_meV_per_atom": 0, "magnetic_order": "antiferromagnetic"}, "notes_on_the_results": {"notes": ["In the calculated order, spins are parallel out to 5.26 Å, and opposed in all of the Mn–Mn pairs at 6.69 Å and in all at 6.83 Å. The real crystal's pattern can be another.", "It is an altermagnet, of d-wave type. No translation or inversion takes one spin's atoms to the other's, but a twofold screw rotation does. So the two spins' bands are split, with a sign that changes across two surfaces through Γ. Of the orders that were searched, the best that isn't an altermagnet lies within 0.5 meV per Mn of it, which is too close to rank. That compares the best order of each sort on the structure and k-points of the search's rougher runs, and so leaves out what each gains by relaxing. An order that alternates from cell to cell is no altermagnet. For each of the 7 distinct ways to double the cell, the one that is most like this order was also run, with no atom moved from this order's own relaxed structure. The lowest of those, which alternates across the (100) planes, lies within 0.5 meV per Mn of it, which is too close to rank. The energy that is given for the best other order counts the lowest of the doubled cells too.", "The splittings leave out spin–orbit coupling, and are between each band and the same band of the other spin at its k-point. The largest splitting found in the top 1 eV of the filled states is 0.010 eV, between −0.03 and −0.02 eV from the valence top, at a point near k = (0.37, 0.33, −0.67). Bands are paired in order of energy, which understates a splitting where they cross. Here k is in the reciprocal axes of the conventional cell."]}, "run_times": {"this_property": ["r²SCAN+U+rVV10 single point, 8 runs (spin-polarised): from 17 s (42 atoms, 64 k-points) to 42 s (84 atoms, 32 k-points) on 16 vCPUs (AMD EPYC), summing to 4.5 min."]}}